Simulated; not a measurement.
{"formula": "NbW6Mo", "space_group": "P4/mmm", "property": "electron–phonon coupling and superconductivity", "method": {"name": "Harmonic phonons and their coupling to the electrons by linear response in r²SCAN, without spin–orbit coupling, and then the isotropic Eliashberg equations, with an assumed μ* of 0.13, the conventional value (arXiv:cond-mat/9604124), which we take at the phonons' root mean square energy", "program": "dft", "known_error": "In our tests on 39 superconductors it gave 0.3 to 5.5 times the measured transition temperature, and typically 1.3 times, on 20 its λ was typically 1.5 times the value inferred from experiment, and a few metals that hardly superconduct, or don't, got transitions of up to 12 K."}, "notes": ["The mesh of phonons stands for a supercell 11 Å wide. The electrons' smearing of 0.4 eV, with which the phonons were calculated, can hide a weak charge-density wave. For the sums over the Fermi surface, the phonons and their coupling were interpolated onto a much denser mesh.", "With an eighth of the points on the mesh for the Fermi surface, λ comes out within 1%. The full mesh's density of states is within 3% of the converged one. The phonons' own mesh wasn't refined. At q = (0, 0, 0.5), q = (0.5, 0, 0.5) and q = (0.5, 0.5, 0.5) in the reciprocal axes of the cell that is given, where a distortion would double the primitive cell, the phonons are merely interpolated, so an instability there could be missed.", "Spin–orbit coupling is left out, which may matter with W.", "A transition temperature of zero means that none was found down to 0.1 K."], "values": {"electron_phonon_coupling_lambda": 0.21, "lambda_by_the_element_that_moves": {"Nb": 0.02, "W": 0.16, "Mo": 0.03}, "three_lowest_branches_share_of_lambda_percent": 14, "most_strongly_coupled_share_of_the_zone_that_gives_half_of_lambda_percent": 36, "superconducting_temperature_K": 0.0, "superconducting_temperature_at_other_mu_star_K": {"0.10": 0, "0.16": 0}, "superconducting_temperature_anisotropic_K": 0.0, "sommerfeld_coefficient_with_phonon_enhancement_mJ_per_K2_per_mol_of_formula_units": 8.0, "states_of_both_spins_at_fermi_level_per_eV_per_atom": 0.35, "plasma_energy_eV": 6.4, "root_mean_square_fermi_speed_1e6_m_per_s": 0.85, "coupling_weighted_logarithmic_mean_phonon_energy_meV": 20, "coupling_weighted_root_mean_square_phonon_energy_meV": 22, "lambda_times_mean_square_phonon_energy_meV2": 100, "phonon_energy_below_which_half_of_lambda_lies_meV": 21, "highest_phonon_energy_meV": 32}, "structure": {"cell": {"a": 4.495, "c": 6.371}, "sites": [["Nb", "1a", 0, 0, 0], ["W", "1b", 0, 0, 0.5], ["W", "1c", 0.5, 0.5, 0], ["W", "4i", 0, 0.5, 0.2525], ["Mo", "1d", 0.5, 0.5, 0.5]], "relaxed_in": "r²SCAN", "starting_structure": "a calculated one from the Open Quantum Materials Database"}, "ground_state": {"method": "r²SCAN", "program": "dft", "energy_above_hull_meV_per_atom": 9, "magnetic_order": "none"}, "run_times": {"this_property": ["r²SCAN single point, 2 runs (8 atoms): 7 s (64 k-points) and 13 s (640 k-points) on 4 vCPUs (Intel Xeon).", "r²SCAN relaxation (8 atoms, 294 k-points, 3 steps): 14 s on 4 vCPUs (Intel Xeon).", "r²SCAN DFPT electron–phonon coupling with its ground state, Boltzmann resistivity and Eliashberg equations (8 atoms, 216 k-points, 8-point q-mesh, 4,096-point fine k- and q-mesh): 16 min on 60 vCPUs (Intel Xeon).", "Together these used 16 vCPU-hours."]}}